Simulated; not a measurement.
{"formula": "Zn2AsPO7", "space_group": "Cm", "property": "surface energy and band edges", "of": {"face": "(0 0 1)", "terminations": ["half a plane of Zn, with 2 O at 0.84 Å beneath it as cut", "half a plane of Zn, with 3 O at 1.20 Å beneath it as cut"]}, "method": {"name": "r²SCAN on a slab", "program": "dft"}, "notes": ["The cut leaves half of one plane on each side, and a face that ends in a whole plane can have very different values.", "The slab's two sides differ, so its energy and stress are their means, and any pair of numbers is in the order of the terminations.", "The slab is bare and stoichiometric. A learned potential (PET-OMat) chose its cut.", "The remaining notes are on the crystal's structure and ground state.", "The gap in r²SCAN is typically 20 to 30% too narrow, by our tests."], "caution": "Some of these results are doubtful; see the notes after them.", "values": {"mean_surface_energy_J_per_m2": null, "ionisation_energy_eV": null, "electron_affinity_eV": null}, "structure": {"cell": {"a": 6.682, "b": 8.31, "c": 4.726, "beta": 106.42}, "sites": [["Zn", "4b", 0, 0.1927, 0], ["As", "2a", 0.258, 0, 0.6182], ["P", "2a", 0.6954, 0, 0.4389], ["O", "2a", 0.0975, 0, 0.2756], ["O", "2a", 0.5096, 0, 0.5876], ["O", "2a", 0.8853, 0, 0.7164], ["O", "4b", 0.1893, 0.3481, 0.2607], ["O", "4b", 0.2527, 0.1678, 0.8145]], "relaxed_in": "r²SCAN", "starting_structure": "a calculated one from the Open Quantum Materials Database", "slab": {"atoms": 110, "thickness_A": 22.7, "surface_cell": {"a": 6.68, "b": 8.31, "gamma": 90.0}}}, "ground_state": {"method": "r²SCAN", "program": "dft", "energy_above_hull_meV_per_atom": 13, "magnetic_order": "none"}, "notes_on_the_results": {"notes": ["As cut, the slab has an electric field inside, from a polar cut or from charge that passes between its sides, and it wasn't relaxed. Another termination of this face needn't have one. Such a field tilts a slab's levels, and makes its energy depend on its thickness. So its figures are unreliable, and none is given as a value.", "The cut breaks 18.0 Zn–O (1.98 to 2.12 Å) bonds per nm², besides 3.6 Zn–O (2.72 Å) contacts, for the two new faces together."], "on_the_method": {"known_error": "None applies, since it gives no value."}}, "run_times": {"this_property": ["The learned potential PET-OMat, first guess at the structure, which DFT may not use (11 atoms): 7 s on 4 vCPUs (AMD EPYC).", "The learned potential PET-OMat, screening and relaxations of candidate slabs, 4 runs (at most 128 atoms): from 2.2 min (1 face) to 9.1 min (13 faces) on 16 vCPUs (AMD EPYC), summing to 18 min.", "r²SCAN single point, 8 runs: from 20 s (55 atoms, 15 k-points, cell with vacuum) to 4.6 min (110 atoms, 63 k-points, cell with vacuum) on 16 vCPUs (AMD EPYC), summing to 13 min.", "r²SCAN single point, 6 runs: from 11 s (11 atoms, 90 k-points) to 45 s (33 atoms, 15 k-points, cell with vacuum) on 4 vCPUs (AMD EPYC), summing to 2.1 min.", "r²SCAN relaxation in a fixed cell, 2 runs (12 k-points, cell with vacuum): 29 s (33 atoms, 9 steps) and 43 s (55 atoms, 11 steps) on 16 vCPUs (AMD EPYC).", "r²SCAN single point with band energies (55 atoms, 15 k-points, bands at 29 k-points, cell with vacuum): 61 s on 16 vCPUs (AMD EPYC).", "r²SCAN single point with band energies, 2 runs (11 atoms, bands at 1 k-point): 9 s (48 k-points) and 10 s (75 k-points) on 4 vCPUs (AMD EPYC).", "HSE06 single point with band energies (11 atoms, 48 k-points, bands at 1 k-point): 11 s on 16 vCPUs (AMD EPYC).", "HSE06 single point (33 atoms, 6 k-points, cell with vacuum): 41 s on 16 vCPUs (AMD EPYC).", "Together these used 9.2 vCPU-hours.", "These runs were for 4 cuts of its faces together."]}}